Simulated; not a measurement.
{"formula": "SrPd3AgAu", "space_group": "P-6m2", "property": "orbital make-up of the electronic states", "method": {"name": "r²SCAN, with Löwdin's projections of the states", "program": "our DFT code", "known_error": "In our tests on 61 crystals, our DFT code and VASP agreed within 0.05 eV on a centre and 1 point on a share nine times in ten, but another choice of orbitals often changes a share by 10 to 60% of itself, and typically moves a centre by 0.1 eV, or by 0.3 for an early metal's d and 0.7 for a metal's p."}, "notes": ["Our DFT code projects the states on free atoms' orbitals, made orthogonal by Löwdin's method, and our own script averages over energy, so counts and shares are approximate.", "A shell's centre is the mean energy of the middle 80% of its filled states, over all its element's atoms, and its marks are the means around their 10% and 90% points. Its count includes its share of the bonds, so a formally empty shell has one too.", "Energies are from the Fermi level, and states are counted down to −12 eV. A shell may have gaps between its marks, so its centre is a mean and needn't be a level. Weight in a distant band can pull a mark far out, and the centre too.", "Densities of states are of both spins, and are converged to about 5%, except beside narrow peaks and in dips. Those at the Fermi level are averaged over about 0.1 eV, so beside a steep edge they take in its tail.", "The rest of the states lies in shells that aren't named, such as most elements' outer s, or in no orbital, as between the atoms. Most metals' empty p shells aren't projected on, so their neighbours' counts and shares take in part of that weight.", "The empty d shell of Sr is projected on for the shares, and not for the counts.", "The d shell of Sr is wide enough to take in part of the neighbours' states, so its weight at the Fermi level can be too high.", "These states are calculated without spin–orbit coupling, which would split Au 5d."], "values": {"filled_shells": {"Pd 4d": {"electrons_per_atom": 9.5, "centre_eV": -2.17, "lower_mark_eV": -4.4, "upper_mark_eV": -0.8}, "Ag 4d": {"electrons_per_atom": 9.9, "centre_eV": -4.57, "lower_mark_eV": -5.4, "upper_mark_eV": -2.6}, "Au 5d": {"electrons_per_atom": 9.8, "centre_eV": -4.27, "lower_mark_eV": -5.3, "upper_mark_eV": -1.9}}, "states_at_the_fermi_level_per_eV_per_atom": 0.37, "mean_states_per_eV_per_atom_in_ranges_from_the_fermi_level": {"−1.5 to 0 eV": 1.2, "−0.3 to 0 eV": 0.41, "0 to 0.3 eV": 0.33, "0 to 1.5 eV": 0.29}, "shares_at_the_fermi_level_percent": {"Pd 4d": 59, "Sr 4d": 6, "Au 5d": 4, "Ag 4d": 2, "the rest": 30}, "states_at_the_fermi_level_per_eV_per_atom_of_its_element": {"Sr 4d": 0.14, "Pd 4d": 0.44, "Ag 4d": 0.042, "Au 5d": 0.085}}, "structure": {"cell": {"a": 5.511, "c": 4.478}, "sites": [["Sr", "1a", 0, 0, 0], ["Pd", "3k", 0.4999, 0.5001, 0.5], ["Ag", "1c", "1/3", "2/3", 0], ["Au", "1e", "2/3", "1/3", 0]], "relaxed_in": "r²SCAN", "starting_structure": "a calculated one from the Open Quantum Materials Database"}, "ground_state": {"method": "r²SCAN", "program": "our DFT code", "energy_above_hull_meV_per_atom": 5, "magnetic_order": "none"}, "notes_on_the_results": {"notes": ["Within 1.5 eV of the Fermi level the density of states, per eV and atom and averaged over about 0.1 eV, is highest (2.01) at −1.30 eV. Within 1.5 eV of the Fermi level it is lowest (0.23) at +0.40 eV."]}, "run_times": {"this_property": ["Our DFT code, r²SCAN single point with density of states, 2 runs (6 atoms, 8×8×8 k-mesh, 2,940-point k-mesh for the density of states): 52 to 54 s each on 4 vCPUs (AMD EPYC).", "Of these, the runs added for the analysis of the shells (methods run: r²SCAN) used 3.5 vCPU-minutes.", "Of these, the runs added for the analysis of the Fermi level (methods run: r²SCAN) used 3.6 vCPU-minutes.", "A calculation may also rest on runs that weren't added for it."]}}